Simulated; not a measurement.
{"formula": "Mg2Cd2Te3Se", "space_group": "C2", "property": "surface energy and band edges", "of": {"face": "(1 1 -1)", "terminations": ["MgCdTeSe, with Mg at 2.11 Å beneath it as cut", "CdTe, with Te at 0.10 Å beneath it as cut"]}, "method": {"name": "r²SCAN+rVV10 on a slab, with HSE06 for the band edges that are marked so", "program": "dft", "known_error": "In our tests on ten faces, ionisation energies were on average 0.4 eV off in HSE06 and 0.8 in r²SCAN, and up to 1.1 and 1.7 too low (MgO), and seven faces' affinities 0.3 and 0.4 eV off on average, and up to 0.9 and 1.2; the surface energy is untested."}, "notes": ["The cut breaks 3.5 Mg–Te (2.78 to 2.79 Å), 1.7 Cd–Se (2.68 Å) and 1.7 Cd–Te (2.81 Å) bonds per nm², for the two new faces together.", "The slab's two sides differ, so its energy and stress are their means, and any pair of numbers is in the order of the terminations.", "The slab is bare and stoichiometric. A learned potential (PET-OMat) chose its cut and starting positions, from which r²SCAN+rVV10 relaxed it, with its middle held. A reconstruction may have been missed.", "The remaining notes are on the crystal's structure and ground state.", "The gap in r²SCAN+rVV10 is typically 20 to 30% too narrow, by our tests.", "With spin–orbit coupling a gap in r²SCAN+rVV10 is usually too narrow, so it needn't be nearer the real one than the gap without."], "caution": "Some of these results are doubtful; see the notes after them.", "values": {"mean_surface_energy_J_per_m2": 0.44, "ionisation_energy_eV": [5.71, 6.1], "electron_affinity_eV": [3.75, 4.13], "ionisation_energy_hse06_eV": [5.95, 6.33], "electron_affinity_hse06_eV": [3.62, 4.01], "mean_tensile_surface_stress_averaged_over_directions_N_per_m": 0.2, "outer_atoms_move_out_from_slab_middle_A": [{"Te": 0.22, "Mg": -0.46, "Cd": -0.51, "Se": 0.08}, {"Te": 0.23, "Cd": -0.66}]}, "structure": {"cell": {"a": 14.217, "b": 6.359, "c": 6.354, "beta": 116.51}, "sites": [["Mg", "4c", 0.1182, 0, 0.3837], ["Cd", "4c", 0.1219, 0.5252, 0.8632], ["Te", "2a", 0, 0.2572, 0], ["Te", "4c", 0.2498, 0.2652, 0.7406], ["Se", "2b", 0, 0.77, 0.5]], "relaxed_in": "r²SCAN+rVV10", "starting_structure": "a calculated one from the Open Quantum Materials Database", "slab": {"atoms": 40, "thickness_A": 22.5, "surface_cell": {"a": 7.79, "b": 7.79, "gamma": 109.5}}}, "ground_state": {"method": "r²SCAN+rVV10", "program": "dft", "energy_above_hull_meV_per_atom": 42, "magnetic_order": "none"}, "notes_on_the_results": {"notes": ["Those differ slightly, which adds to the error of any difference between the runs, and can by itself fail a check.", "The values leave out spin–orbit coupling, which takes the crystal's gap from 1.96 to 1.76 eV, and can move both band edges.", "Another cut of this face gives 0.46 J/m², as the mean of its two sides."]}, "run_times": {"this_property": ["The learned potential PET-OMat, first guess at the structure, which DFT may not use (8 atoms): 13 s on 4 vCPUs (Intel Xeon).", "The learned potential PET-OMat, screening and relaxations of candidate slabs, 3 runs (at most 128 atoms): from 60 s (1 face) to 4.7 min (15 faces) on 16 vCPUs (AMD EPYC), summing to 6.8 min.", "r²SCAN+rVV10 relaxation in a fixed cell, 4 runs (cell with vacuum): from 80 s (24 atoms, 9 k-points, 4 steps) to 3.6 min (40 atoms, 3 k-points, 5 steps) on 4 vCPUs (Intel Xeon), summing to 8.6 min.", "r²SCAN+rVV10 relaxation in a fixed cell, 2 runs (cell with vacuum, 5 steps): 48 s (64 atoms, 3 k-points) and 72 s (40 atoms, 9 k-points) on 16 vCPUs.", "r²SCAN+rVV10 single point, 12 runs: from 12 s (8 atoms, 88 k-points) to 8.0 min (40 atoms, 9 k-points, cell with vacuum) on 4 vCPUs, summing to 20 min.", "r²SCAN+rVV10 single point (64 atoms, 8 k-points, cell with vacuum): 5 s on one H100 GPU.", "r²SCAN+rVV10 single point with band energies, 4 runs (cell with vacuum): from 43 s (24 atoms, 16 k-points, bands at 20 k-points) to 3.0 min (64 atoms, 8 k-points, bands at 14 k-points) on 16 vCPUs (AMD EPYC), summing to 6.4 min.", "HSE06 single point (8 atoms, 32 k-points): 27 s on 16 vCPUs (Intel Xeon).", "r²SCAN+rVV10 single point with band energies (8 atoms, 32 k-points, bands at 1 k-point): 11 s on 4 vCPUs (Intel Xeon Platinum 8488C).", "r²SCAN+rVV10 single point, 3 runs (cell with vacuum): from 19 s (16 atoms, 4 k-points) to 43 s (40 atoms, 2 k-points) on 4 vCPUs (AMD EPYC), summing to 92 s.", "r²SCAN+rVV10 single point, 2 runs (cell with vacuum): 25 s (24 atoms, 16 k-points) and 33 s (40 atoms, 9 k-points) on 16 vCPUs (AMD EPYC).", "HSE06 single point, 3 runs (cell with vacuum): from 24 s (16 atoms, 4 k-points) to 67 s (40 atoms, 2 k-points) on 16 vCPUs (AMD EPYC), summing to 2.4 min.", "HSE06 single point (24 atoms, 4 k-points, cell with vacuum): 6.6 min on 16 vCPUs (AMD EPYC).", "r²SCAN+rVV10 relaxation in a fixed cell, 2 runs (9 k-points, cell with vacuum): 29 s (24 atoms, 5 steps) and 68 s (40 atoms, 6 steps) on 16 vCPUs (AMD EPYC).", "Together these used 9.3 vCPU-hours and 5 s of an H100.", "These runs were for 4 cuts of its faces together."]}}